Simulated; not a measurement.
{"formula": "SrLaRu2Ge2", "space_group": "P4mm", "property": "phonon-limited electrical resistivity", "method": {"name": "Harmonic phonons and their coupling to the electrons by linear response in r²SCAN, without spin–orbit coupling, and then the Boltzmann equation, whose result our own script scales to the converged plasma energy", "program": "dft", "known_error": "In our tests it gave 0.35 to 1.6 times the measured resistivities of 37 compounds, and typically 0.85 times."}, "notes": ["The mesh of phonons stands for a supercell 11 Å wide. The electrons' smearing of 0.4 eV, with which the phonons were calculated, can hide a weak charge-density wave. For the sums over the Fermi surface, the phonons and their coupling were interpolated onto a much denser mesh.", "The resistivity that is given without an axis is the inverse of the conductivity's mean over directions, the mean free path is a mean too, and the plasma energy a root mean square.", "In our tests on 20 superconductors, λ in r²SCAN was typically 1.5 times the value inferred from experiment."], "caution": "Some of these results are doubtful; see the notes after them.", "values": {"resistivity_300K_microohm_cm": 78, "resistivity_by_axis_300K_microohm_cm": {"a": 87, "c": 65}, "resistivity_rise_300K_percent_per_K": 0.35, "resistivity_77K_microohm_cm": 14, "resistivity_of_8nm_wire_along_best_of_three_axes_300K_microohm_cm": 78, "current_weighted_mean_free_path_300K_nm": 3.3, "drude_lifetime_300K_fs": 9.7, "electronic_thermal_conductivity_by_wiedemann_franz_300K_W_per_m_K": 9.4, "plasma_energy_eV": 2.5, "plasma_energy_by_axis_eV": {"a": 2.5, "c": 2.7}, "root_mean_square_fermi_speed_1e6_m_per_s": 0.28, "states_of_both_spins_at_fermi_level_per_eV_per_atom": 0.73, "electron_phonon_coupling_lambda": 0.4, "transport_electron_phonon_coupling": 0.44, "phonon_energy_below_which_half_of_the_transport_coupling_lies_meV": 13, "phonon_energy_below_which_half_of_the_resistivity_at_77K_lies_meV": 11}, "structure": {"cell": {"a": 4.358, "c": 7.191}, "sites": [["Sr", "1a", 0, 0, 0], ["La", "1b", 0.5, 0.5, 0.3821], ["Ru", "2c", 0.5, 0, 0.6739], ["Ge", "1a", 0, 0, 0.5034], ["Ge", "1b", 0.5, 0.5, 0.8476]], "relaxed_in": "r²SCAN", "starting_structure": "a calculated one from the Open Quantum Materials Database"}, "ground_state": {"method": "r²SCAN", "program": "dft", "energy_above_hull_meV_per_atom": 28, "magnetic_order": "none"}, "notes_on_the_results": {"notes": ["The density of states is averaged over much less than 0.1 eV, and a mean over that range differs from it.", "In μΩ cm, the resistivity is 1207 times the transport coupling, λ_tr, over the square of the plasma energy in eV, times 0.97 for how fully 300 K excites the phonons, and times 0.97 for the rest: the current favours the states that scatter least, and the bands change within kT of the Fermi level. The rise with temperature and the value at 77 K are by Ziman's formula, which at 77 K lay 10 to 80% above the full Boltzmann equation in our tests.", "The wire is a square one along c, the best of three directions at right angles, whose walls scatter every electron diffusely. Wires in other directions may differ: in our two tests on cubic metals, they gave up to 7% more in NiAl, and about twice as much in ReO₃.", "The mean free path isn't scaled to the converged plasma energy, and its convergence with the mesh for the Fermi surface wasn't checked. With an eighth of the points on the mesh for the Fermi surface, the resistivity comes out within 1%, and the wire's differs by under 1%. The full mesh's density of states is within 3% of the converged one. The phonons' own mesh wasn't refined. At q = (0, 0, 0.5), q = (0.5, 0, 0.5) and q = (0.5, 0.5, 0.5) in the reciprocal axes of the cell that is given, where a distortion would double the primitive cell, the phonons are merely interpolated, so an instability there could be missed."]}, "run_times": {"this_property": ["r²SCAN single point, 2 runs (6 atoms): 9 s (64 k-points) and 37 s (640 k-points) on 4 vCPUs (Intel Xeon).", "r²SCAN relaxation (6 atoms, 294 k-points, 2 steps): 11 s on 4 vCPUs (Intel Xeon).", "r²SCAN DFPT electron–phonon coupling with its ground state, Boltzmann resistivity and Eliashberg equations (6 atoms, 216 k-points, 8-point q-mesh, 4,096-point fine k- and q-mesh): 34 min on 16 vCPUs (Intel Xeon).", "Together these used 9.2 vCPU-hours."]}}